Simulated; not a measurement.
{"material": "amorphous SiO₂/largely crystalline HfO₂ with an oxide layer of 75% Sn and 25% Li", "family": "dipole layers between amorphous silica and largely crystalline hafnia", "design": {"dopant": "Sn", "codopant": "Li", "share": 25}, "added_cations_1e14_per_cm2": {"Li": 1.81, "Sn": 5.44}, "method": "Learned potentials made this structure. NEP89 quenched the two films, and PET-MAD relaxed them, and then, with every mass set to 25 u, melted the middle of the stack at 5000 K, held it at 3200 K for 4.5 ps, cooled it to 1400 K in 9 ps and then to 100 K, and relaxed it. r²SCAN at 500 eV (PAW, Γ point, dipole correction) then relaxed it for up to 12 steps, towards 0.12 eV/Å. Atoms tagged 0 stayed where the potentials put them, and those tagged 2 moved as one body. The undoped stacks' and crystalline oxides' values were calculated beforehand in the DFT code, with the same PAW files. A threshold shift is the vacuum step of a blank, which is the same stack with a layer of HfO₂, less this stack's.", "check_against_measurements": "This method missed its check: for six elements, differences between mean shifts were 0.32 V off, where 0.25 was allowed and predicting no change gives 0.44. That supports a large change's direction, and not its size. The other quantities are unchecked. No measured shift was compared for Li. No measured shift was compared for Sn.", "limits": "There is no silicon channel, gate metal or fixed charge, and the layer was put at the interface by hand. The potentials have no explicit long-range electrostatics. PET-MAD's energies favour large dipoles more than r²SCAN's do, so it probably exaggerates differences between layers. The slab's free faces can set its gap. The melt's height is fixed by an assumed volume for each oxide, which the added thickness mostly repeats.", "note": "This is one small glass. Its step scatters from glass to glass by 0.6 to 1.2 V, depending on the layer, so only the mean of many is a prediction. A state's shares are as the DFT code divides it among the atoms, and another division would give other shares.", "zero_of_the_shifts": "The blank only adds HfO₂ to HfO₂, which should shift nothing, yet its vacuum step lies 0.26 ± 0.05 V from that of the stack with no layer, for an unknown cause. So the zero of these shifts is unsure by about that much, and those from the blank were mostly more negative than the measured ones.", "threshold_shift_of_all_cells_V": {"mean": -0.307, "standard_error": 0.076, "cells": 122, "mean_from_the_stack_with_no_layer": -0.059}, "r2SCAN": {"vacuum_step_hafnia_less_silica_eV": -1.784, "slab_gap_eV": 3.262, "highest_filled_state_shares": {"O": 0.95, "Si": 0.0, "Hf": 0.03, "Sn": 0.01, "Li": 0.01}, "lowest_empty_state_shares": {"O": 0.58, "Si": 0.02, "Hf": 0.05, "Sn": 0.33, "Li": 0.01}, "threshold_shift_V": 0.494, "largest_force_left_eV_per_angstrom": 0.077, "dopants": {"Li": {"effective_coordination_number": 3.06, "oxygen_bond_angstrom": 1.972, "share_of_its_oxygens_on_Si": 0.0, "share_of_its_oxygens_on_Hf": 0.83}, "Sn": {"effective_coordination_number": 4.8, "oxygen_bond_angstrom": 2.021, "share_of_its_oxygens_on_Si": 0.33, "share_of_its_oxygens_on_Hf": 0.67}}, "Si_O_Si_bridges": 44, "oxygens_on_one_Si": 8, "O_O_bonds": 0}, "structure_from_the_learned_potentials": {"cell_angstrom": [10.5, 10.5, 29.0], "elements": "O Si O Si O O O Si Si Si Si O O O O O O O Si O O O O O O O O Si Si O O O Si Si Si Si O O O O O Si O Si Si O O Si O O O Si Si Si O O Si O O O O O O O O O O Si Si O O Si O O O Hf Hf O O O O Hf Hf O O Hf O O O Hf Hf O Hf O O O O O O Hf Hf Hf O Hf Hf O O O O O O O O O Hf Hf Hf O O O O Hf Hf O O O Hf O O Hf O Hf Hf O Hf O O O O Hf O O O O O Sn O O Li Sn Sn O O O O O O Li O Sn O Sn O Sn O", "tags": "000111001000100001110011001000101100001100001110000111111100111110111110122111221122221221111121112222111211111111122221222222111121212122122222111111111111111111111", "positions_angstrom": [[5.39, 8.342, 5.895], [2.246, 3.444, 5.979], [2.34, 6.485, 7.963], [3.662, 8.952, 10.935], [8.933, 5.506, 10.544], [6.717, 8.944, 13.126], [1.194, 2.421, 5.261], [0.856, 8.887, 6.477], [7.704, 4.599, 10.117], [4.861, 2.137, 6.593], [2.404, 6.354, 6.334], [0.125, 1.775, 7.586], [1.176, 0.058, 11.916], [1.341, 10.381, 6.04], [5.27, 7.155, 8.211], [6.27, 3.005, 6.605], [5.158, 4.375, 8.454], [3.471, 3.773, 10.345], [2.21, 1.015, 11.068], [5.229, 6.674, 12.835], [3.773, 2.955, 5.686], [7.704, 4.504, 8.489], [9.463, 1.225, 12.221], [4.999, 3.966, 12.525], [3.962, 6.274, 5.965], [1.108, 8.76, 8.075], [2.527, 8.054, 10.187], [6.443, 4.4, 7.458], [5.823, 9.786, 6.509], [7.312, 9.922, 5.92], [9.592, 9.642, 10.567], [1.628, 7.661, 5.739], [5.951, 5.286, 12.419], [6.952, 1.86, 10.923], [0.986, 2.712, 8.566], [5.941, 8.342, 9.066], [6.418, 5.698, 6.466], [5.719, 9.681, 8.137], [3.362, 0.002, 10.561], [5.756, 3.692, 16.312], [4.353, 1.982, 8.145], [0.433, 1.247, 6.083], [5.031, 0.62, 6.035], [8.786, 10.09, 6.472], [10.074, 10.231, 12.011], [5.116, 8.492, 10.413], [3.936, 8.873, 12.553], [1.553, 7.498, 8.976], [9.752, 8.802, 6.21], [9.444, 0.815, 5.621], [1.853, 4.984, 5.644], [3.492, 3.606, 12.008], [10.474, 5.122, 10.278], [5.241, 8.229, 13.349], [2.867, 2.071, 12.148], [2.691, 4.524, 13.055], [8.424, 1.866, 13.287], [7.367, 0.453, 10.265], [0.121, 3.906, 9.214], [8.699, 10.322, 8.088], [7.523, 8.392, 9.437], [6.418, 5.28, 10.842], [5.534, 2.317, 10.343], [0.504, 6.554, 9.725], [1.553, 1.767, 9.787], [2.088, 3.343, 7.578], [0.573, 4.49, 11.596], [8.314, 9.827, 9.582], [4.569, 3.124, 9.315], [7.976, 3.069, 10.595], [6.974, 1.778, 12.562], [5.295, 6.881, 6.609], [5.613, 0.552, 16.673], [7.684, 0.528, 23.735], [7.356, 9.278, 21.921], [4.826, 5.829, 19.534], [7.316, 0.374, 18.104], [3.106, 0.633, 15.998], [10.124, 0.533, 23.684], [4.827, 9.285, 21.725], [0.486, 7.544, 20.074], [2.263, 4.073, 18.238], [0.993, 4.028, 22.21], [2.433, 4.027, 23.736], [4.874, 7.533, 23.683], [8.829, 5.778, 23.31], [0.729, 3.944, 20.05], [7.684, 4.028, 23.739], [2.106, 2.278, 21.922], [9.881, 2.299, 19.456], [9.838, 2.108, 15.862], [0.778, 0.608, 19.859], [10.064, 5.68, 19.545], [2.791, 8.105, 16.527], [2.434, 0.527, 23.736], [8.716, 1.733, 17.545], [8.672, 4.152, 16.334], [6.325, 5.844, 17.925], [7.356, 2.28, 21.923], [3.578, 5.778, 23.311], [3.579, 9.277, 23.31], [6.243, 4.03, 22.211], [0.732, 2.48, 17.844], [2.112, 7.518, 18.244], [7.467, 7.626, 17.462], [2.106, 9.278, 21.922], [10.391, 5.732, 14.307], [5.997, 7.484, 20.135], [3.428, 7.507, 19.801], [3.563, 4.08, 19.781], [0.461, 0.529, 16.141], [8.699, 0.68, 19.782], [5.754, 0.418, 19.942], [8.908, 6.622, 18.3], [4.871, 2.448, 19.71], [0.992, 0.528, 22.211], [8.83, 2.279, 23.312], [10.124, 4.034, 23.68], [10.078, 2.286, 21.726], [3.515, 5.811, 17.954], [7.684, 7.528, 23.736], [0.994, 7.529, 22.208], [8.829, 9.278, 23.311], [2.433, 7.527, 23.734], [10.078, 9.288, 21.724], [10.077, 5.787, 21.725], [4.759, 9.072, 19.65], [3.054, 3.673, 16.431], [5.646, 8.682, 17.826], [9.932, 9.416, 19.632], [2.106, 5.777, 21.922], [1.685, 0.515, 17.75], [6.243, 7.528, 22.21], [0.713, 9.198, 18.106], [6.243, 0.528, 22.21], [7.852, 9.521, 16.458], [7.356, 5.778, 21.924], [10.125, 7.534, 23.681], [3.41, 1.957, 18.369], [3.579, 2.278, 23.312], [4.828, 2.284, 21.728], [4.874, 4.032, 23.683], [4.874, 0.53, 23.682], [4.827, 5.787, 21.726], [9.673, 9.266, 13.255], [4.276, 9.427, 16.432], [9.05, 3.236, 13.899], [8.114, 9.038, 18.836], [4.363, 5.175, 16.32], [7.239, 4.017, 17.76], [0.808, 4.215, 13.5], [7.205, 5.103, 13.383], [8.023, 7.208, 15.437], [0.932, 2.696, 14.724], [8.468, 0.925, 14.642], [6.4, 2.294, 18.424], [3.294, 9.796, 18.434], [1.776, 0.988, 14.658], [8.747, 4.015, 19.191], [8.542, 5.348, 14.739], [1.011, 5.736, 18.129], [4.42, 2.202, 16.504], [5.047, 8.374, 14.945], [8.114, 9.236, 14.515], [6.022, 4.143, 20.096]]}, "structure_after_r2SCAN": {"cell_angstrom": [10.5, 10.5, 29.0], "elements": "O Si O Si O O O Si Si Si Si O O O O O O O Si O O O O O O O O Si Si O O O Si Si Si Si O O O O O Si O Si Si O O Si O O O Si Si Si O O Si O O O O O O O O O O Si Si O O Si O O O Hf Hf O O O O Hf Hf O O Hf O O O Hf Hf O Hf O O O O O O Hf Hf Hf O Hf Hf O O O O O O O O O Hf Hf Hf O O O O Hf Hf O O O Hf O O Hf O Hf Hf O Hf O O O O Hf O O O O O Sn O O Li Sn Sn O O O O O O Li O Sn O Sn O Sn O", "tags": "000111001000100001110011001000101100001100001110000111111100111110111110122111221122221221111121112222111211111111122221222222111121212122122222111111111111111111111", "positions_angstrom": [[5.39, 8.342, 5.895], [2.246, 3.444, 5.979], [2.34, 6.485, 7.963], [3.637, 8.932, 10.917], [8.945, 5.427, 10.593], [6.614, 8.82, 13.028], [1.194, 2.421, 5.261], [0.856, 8.887, 6.477], [7.717, 4.547, 10.105], [4.861, 2.137, 6.593], [2.404, 6.354, 6.334], [0.125, 1.775, 7.586], [1.111, 0.104, 11.956], [1.341, 10.381, 6.04], [5.27, 7.155, 8.211], [6.27, 3.005, 6.605], [5.158, 4.375, 8.454], [3.452, 3.781, 10.33], [2.174, 1.003, 11.065], [5.122, 6.567, 12.671], [3.773, 2.955, 5.686], [7.704, 4.504, 8.489], [9.303, 1.133, 12.162], [5.039, 3.891, 12.455], [3.962, 6.274, 5.965], [1.108, 8.76, 8.075], [2.515, 8.022, 10.188], [6.443, 4.4, 7.458], [5.823, 9.786, 6.509], [7.312, 9.922, 5.92], [9.606, 9.606, 10.506], [1.628, 7.661, 5.739], [5.94, 5.235, 12.294], [6.885, 1.795, 10.85], [0.986, 2.712, 8.566], [5.941, 8.342, 9.066], [6.418, 5.698, 6.466], [5.719, 9.681, 8.137], [3.3, -0.028, 10.557], [5.397, 3.466, 16.061], [4.353, 1.982, 8.145], [0.433, 1.247, 6.083], [5.031, 0.62, 6.035], [8.786, 10.09, 6.472], [10.017, 10.19, 11.964], [5.104, 8.516, 10.404], [3.858, 8.805, 12.531], [1.553, 7.498, 8.976], [9.752, 8.802, 6.21], [9.444, 0.815, 5.621], [1.853, 4.984, 5.644], [3.518, 3.566, 11.981], [10.493, 5.122, 10.282], [5.162, 8.087, 13.248], [2.874, 2.048, 12.12], [2.767, 4.448, 13.111], [8.219, 1.714, 13.219], [7.323, 0.39, 10.216], [0.121, 3.906, 9.214], [8.699, 10.322, 8.088], [7.525, 8.352, 9.416], [6.394, 5.245, 10.728], [5.476, 2.28, 10.298], [0.473, 6.559, 9.702], [1.534, 1.766, 9.791], [2.088, 3.343, 7.578], [0.658, 4.543, 11.604], [8.306, 9.79, 9.552], [4.545, 3.132, 9.292], [7.927, 3.005, 10.575], [6.794, 1.66, 12.474], [5.295, 6.881, 6.609], [5.282, 0.349, 16.395], [7.283, 0.286, 23.413], [6.955, 9.036, 21.6], [4.428, 5.602, 19.199], [6.973, 0.147, 17.846], [2.79, 0.383, 15.667], [9.724, 0.291, 23.362], [4.426, 9.043, 21.403], [0.126, 7.3, 19.761], [1.904, 3.852, 17.9], [0.592, 3.786, 21.888], [2.032, 3.785, 23.415], [4.473, 7.291, 23.362], [8.428, 5.536, 22.988], [0.379, 3.694, 19.729], [7.283, 3.786, 23.417], [1.705, 2.036, 21.601], [9.498, 2.051, 19.158], [9.619, 1.959, 15.7], [0.414, 0.373, 19.514], [9.708, 5.431, 19.244], [2.479, 7.906, 16.19], [2.033, 0.285, 23.414], [8.422, 1.471, 17.306], [8.381, 3.982, 16.245], [5.939, 5.641, 17.618], [6.955, 2.038, 21.601], [3.177, 5.536, 22.99], [3.178, 9.035, 22.988], [5.842, 3.788, 21.89], [0.379, 2.279, 17.506], [1.741, 7.278, 17.872], [7.11, 7.418, 17.202], [1.705, 9.036, 21.6], [10.383, 5.455, 14.44], [5.601, 7.242, 19.82], [3.04, 7.266, 19.441], [3.198, 3.847, 19.435], [0.153, 0.286, 15.852], [8.333, 0.433, 19.536], [5.356, 0.19, 19.645], [8.492, 6.388, 18.097], [4.502, 2.203, 19.387], [0.591, 0.286, 21.889], [8.429, 2.037, 22.99], [9.724, 3.792, 23.359], [9.678, 2.043, 21.404], [3.136, 5.574, 17.597], [7.283, 7.286, 23.414], [0.592, 7.287, 21.886], [8.428, 9.036, 22.989], [2.032, 7.285, 23.413], [9.676, 9.046, 21.403], [9.676, 5.545, 21.403], [4.373, 8.835, 19.347], [2.693, 3.436, 16.088], [5.31, 8.502, 17.565], [9.569, 9.158, 19.317], [1.705, 5.535, 21.6], [1.342, 0.259, 17.455], [5.842, 7.286, 21.889], [0.347, 8.94, 17.78], [5.842, 0.286, 21.888], [7.55, 9.324, 16.263], [6.955, 5.536, 21.602], [9.724, 7.292, 23.359], [3.051, 1.73, 18.036], [3.178, 2.035, 22.99], [4.427, 2.042, 21.406], [4.473, 3.79, 23.361], [4.473, 0.288, 23.361], [4.426, 5.545, 21.405], [9.635, 9.173, 13.172], [3.973, 9.222, 16.144], [8.763, 3.068, 13.9], [7.73, 8.796, 18.61], [4.003, 4.916, 15.951], [6.85, 3.822, 17.543], [0.887, 4.094, 13.48], [7.252, 5.151, 13.18], [7.939, 7.047, 15.269], [0.7, 2.411, 14.428], [8.24, 0.716, 14.516], [6.081, 2.062, 18.157], [2.929, 9.568, 18.125], [1.411, 0.63, 14.34], [8.372, 3.769, 18.966], [8.47, 5.164, 14.654], [0.624, 5.496, 17.794], [4.071, 1.966, 16.171], [4.948, 8.096, 14.846], [8.038, 9.079, 14.377], [5.64, 3.919, 19.755]]}, "run_times": ["melt and quench of 2 cells with the learned potential PET-MAD, 64 runs (165 atoms): 2,043 to 7,352 s each on 4 vCPUs (AMD EPYC, Intel Xeon).", "r²SCAN relaxation, 126 runs (165 atoms): 115 to 735 s each on 16 vCPUs (AMD EPYC, Intel Xeon).", "HSE06 single point, 3 runs (165 atoms): 440 to 572 s each on 16 vCPUs (AMD EPYC)."]}